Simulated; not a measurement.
{"series": "Exchange of hydroxide, oxide or water for L, with a charge of 0, to give Mo(V) with 1 × L, at a net charge of 0", "what_changes": "the ligand L", "about": "These values are gathered from the members' own records, and the series may have further members that aren't given here. A pair of members is compared in the methods that have both. The methods disagree on it if two put it in opposite orders, each by more than any stated margin, and it's otherwise too close to tell if one is within that margin. Signs are counted likewise. A percentage is null where the mean size is within the margin. Agreement between methods doesn't show that they're right.", "quantities": [{"quantity": "log₁₀ K of exchange, with 12 outer waters", "methods_and_checks": ["Single points in def2-TZVPD and SMD water, with any CCSD(T) in a local approximation (DLPNO) and near its basis limit, on B3LYP-D4's structures and vibrations of the lowest forms that a learned potential proposed, at 25 °C. Any CCSD(T) has ωB97M-V's outer waters. All methods share their arrangements, which scatter by about 6 kJ/mol a solute, so small differences between members may be chance. We found too few measured constants of this sort to check it. As a rough guide, this is the check of our binding constants. Against 553 binding constants that were measured, or follow from measured constants, ωB97M-V's values with 12 outer waters were 2.5 powers of ten off on average (50% of their mean size), with a mean error of +1.8."], "members": [{"member": "1-hydroxyethane-1,1-diphosphonate, as C₂H₈O₇P₂", "note": "[MoO(OH)₃(H₂O)] + C₂H₈O₇P₂ ⇌ [MoO(C₂H₆O₇P₂)(OH)(H₂O)₂] + H₂O.", "ωB97M-V": 7.4, "PBE0-D3(BJ)": 6.5, "r²SCAN-D4": 5.3}, {"member": "L-tartrate, as C₄H₆O₆", "note": "[MoO(OH)₃(H₂O)] + C₄H₆O₆ ⇌ [MoO(C₄H₄O₆)(OH)(H₂O)₂] + H₂O.", "ωB97M-V": 5.1, "PBE0-D3(BJ)": 4.6, "r²SCAN-D4": 4.7}, {"member": "acetate, as C₂H₄O₂", "note": "[MoO(OH)₃(H₂O)] + C₂H₄O₂ ⇌ [MoO(C₂H₃O₂)(OH)₂(H₂O)₂].", "ωB97M-V": 3.7, "PBE0-D3(BJ)": 1.5, "r²SCAN-D4": 2.1}, {"member": "acetylacetonate, as C₅H₈O₂", "note": "[MoO(OH)₃(H₂O)] + C₅H₈O₂ ⇌ [MoO(C₅H₇O₂)(OH)₂(H₂O)] + H₂O.", "ωB97M-V": 4.1, "PBE0-D3(BJ)": 4.8, "r²SCAN-D4": 6.0}, {"member": "ammonia, as NH₃", "note": "[MoO(OH)₃(H₂O)] + NH₃ ⇌ [MoO(NH₃)(OH)₃(H₂O)].", "ωB97M-V": 4.1, "PBE0-D3(BJ)": 2.5, "r²SCAN-D4": 2.6}, {"member": "catecholate, as C₆H₆O₂", "note": "[MoO(OH)₃(H₂O)] + C₆H₆O₂ ⇌ [MoO(C₆H₄O₂)(OH)(H₂O)₂] + H₂O.", "ωB97M-V": 3.2, "PBE0-D3(BJ)": 3.4, "r²SCAN-D4": 3.5}, {"member": "citrate, as C₆H₈O₇", "note": "[MoO(OH)₃(H₂O)] + C₆H₈O₇ ⇌ [MoO(C₆H₅O₇)(H₂O)₂] + 2 H₂O.", "ωB97M-V": 7.7, "PBE0-D3(BJ)": 7.5, "r²SCAN-D4": 7.0}, {"member": "fluoride, as HF", "note": "[MoO(OH)₃(H₂O)] + HF ⇌ [MoOF(OH)₂(H₂O)₂].", "ωB97M-V": 5.7, "PBE0-D3(BJ)": 3.2, "r²SCAN-D4": 3.9}, {"member": "glycinate, as C₂H₅NO₂", "note": "[MoO(OH)₃(H₂O)] + C₂H₅NO₂ ⇌ [MoO(C₂H₄NO₂)(OH)₂(H₂O)] + H₂O.", "ωB97M-V": 1.7, "PBE0-D3(BJ)": 0.2, "r²SCAN-D4": -0.5}, {"member": "hydroxylamine, as NH₂OH", "note": "[MoO(OH)₃(H₂O)] + NH₂OH ⇌ [MoO(NH₂OH)(OH)₃(H₂O)].", "ωB97M-V": 4.2, "PBE0-D3(BJ)": 3.9, "r²SCAN-D4": 4.1}, {"member": "malonate, as C₃H₄O₄", "note": "[MoO(OH)₃(H₂O)] + C₃H₄O₄ ⇌ [MoO(C₃H₂O₄)(OH)(H₂O)₂] + H₂O.", "ωB97M-V": 5.8, "PBE0-D3(BJ)": 4.9, "r²SCAN-D4": 4.7}, {"member": "oxalate, as C₂H₂O₄", "note": "[MoO(OH)₃(H₂O)] + C₂H₂O₄ ⇌ [MoO(C₂O₄)(OH)(H₂O)₂] + H₂O.", "ωB97M-V": 7.7, "PBE0-D3(BJ)": 7.1, "r²SCAN-D4": 6.3}, {"member": "phosphate, as H₃PO₄", "note": "[MoO(OH)₃(H₂O)] + H₃PO₄ ⇌ [MoO(H₂PO₄)(OH)₂(H₂O)₂].", "ωB97M-V": 4.5, "PBE0-D3(BJ)": 2.1, "r²SCAN-D4": 1.6}, {"member": "silicate, as H₄SiO₄", "note": "[MoO(OH)₃(H₂O)] + H₄SiO₄ ⇌ [MoO(H₃SiO₄)(OH)₂(H₂O)₂].", "ωB97M-V": -0.1, "PBE0-D3(BJ)": -1.9, "r²SCAN-D4": -1.9}], "agreement": {"margin": 0.5, "all methods": {"on_each_member's_sign": {"agree": 12, "disagree": 0, "too_close_to_tell": 2}, "on_each_pair's_order": {"agree": 64, "disagree": 8, "too_close_to_tell": 19}}, "PBE0-D3(BJ) against ωB97M-V": {"on_each_member's_sign": {"agree": 12, "disagree": 0, "too_close_to_tell": 2}, "on_each_pair's_order": {"agree": 67, "disagree": 5, "too_close_to_tell": 19}, "mean_difference": -1.04, "mean_absolute_difference_as_percent_of_the_mean_size": 25.1, "mean_absolute_difference_in_changes_between_members_as_percent_of_their_mean_size": 46.2}, "r²SCAN-D4 against ωB97M-V": {"on_each_member's_sign": {"agree": 12, "disagree": 0, "too_close_to_tell": 2}, "on_each_pair's_order": {"agree": 65, "disagree": 7, "too_close_to_tell": 19}, "mean_difference": -1.1, "mean_absolute_difference_as_percent_of_the_mean_size": 30.5, "mean_absolute_difference_in_changes_between_members_as_percent_of_their_mean_size": 54.0}}}, {"quantity": "log₁₀ K of exchange, with no outer waters", "methods_and_checks": ["Single points in def2-TZVPD and SMD water, with any CCSD(T) in a local approximation (DLPNO) and near its basis limit, on B3LYP-D4's structures and vibrations of the lowest forms that a learned potential proposed, at 25 °C. Each species' form was chosen by ωB97M-V, allowing for outer waters, and so needn't be its lowest without them, or in another method. We found too few measured constants of this sort to check it. As a rough guide, this is the check of our binding constants. Against 553 binding constants that were measured, or follow from measured constants, ωB97M-V's values with no outer waters were 9.3 powers of ten off on average (185% of their mean size), with a mean error of +9.3."], "members": [{"member": "1-hydroxyethane-1,1-diphosphonate, as C₂H₈O₇P₂", "note": "[MoO(OH)₃(H₂O)] + C₂H₈O₇P₂ ⇌ [MoO(C₂H₆O₇P₂)(OH)(H₂O)₂] + H₂O.", "ωB97M-V": 9.6, "PBE0-D3(BJ)": 8.5, "r²SCAN-D4": 8.7, "LC-ωPBE-D3(BJ)": 10.2}, {"member": "L-tartrate, as C₄H₆O₆", "note": "[MoO(OH)₃(H₂O)] + C₄H₆O₆ ⇌ [MoO(C₄H₄O₆)(OH)(H₂O)₂] + H₂O.", "ωB97M-V": 4.0, "PBE0-D3(BJ)": 3.7, "r²SCAN-D4": 4.1, "LC-ωPBE-D3(BJ)": 4.1}, {"member": "acetate, as C₂H₄O₂", "note": "[MoO(OH)₃(H₂O)] + C₂H₄O₂ ⇌ [MoO(C₂H₃O₂)(OH)₂(H₂O)₂].", "ωB97M-V": -0.1, "PBE0-D3(BJ)": -0.6, "r²SCAN-D4": 0.3, "LC-ωPBE-D3(BJ)": -0.4}, {"member": "acetylacetonate, as C₅H₈O₂", "note": "[MoO(OH)₃(H₂O)] + C₅H₈O₂ ⇌ [MoO(C₅H₇O₂)(OH)₂(H₂O)] + H₂O.", "ωB97M-V": 4.5, "PBE0-D3(BJ)": 5.7, "r²SCAN-D4": 7.1, "LC-ωPBE-D3(BJ)": 3.3}, {"member": "ammonia, as NH₃", "note": "[MoO(OH)₃(H₂O)] + NH₃ ⇌ [MoO(NH₃)(OH)₃(H₂O)].", "ωB97M-V": 3.9, "PBE0-D3(BJ)": 3.6, "r²SCAN-D4": 3.7, "LC-ωPBE-D3(BJ)": 4.2}, {"member": "catecholate, as C₆H₆O₂", "note": "[MoO(OH)₃(H₂O)] + C₆H₆O₂ ⇌ [MoO(C₆H₄O₂)(OH)(H₂O)] + 2 H₂O.", "ωB97M-V": 4.6, "PBE0-D3(BJ)": 5.2, "r²SCAN-D4": 4.9, "LC-ωPBE-D3(BJ)": 5.4}, {"member": "citrate, as C₆H₈O₇", "note": "[MoO(OH)₃(H₂O)] + C₆H₈O₇ ⇌ [MoO(C₆H₅O₇)(H₂O)₂] + 2 H₂O.", "ωB97M-V": 5.6, "PBE0-D3(BJ)": 5.4, "r²SCAN-D4": 5.4, "LC-ωPBE-D3(BJ)": 6.9}, {"member": "fluoride, as HF", "note": "[MoO(OH)₃(H₂O)] + HF ⇌ [MoOF(OH)₂(H₂O)₂].", "ωB97M-V": 6.2, "PBE0-D3(BJ)": 4.8, "r²SCAN-D4": 6.5, "LC-ωPBE-D3(BJ)": 6.0}, {"member": "glycinate, as C₂H₅NO₂", "note": "[MoO(OH)₃(H₂O)] + C₂H₅NO₂ ⇌ [MoO(C₂H₄NO₂)(OH)₂(H₂O)] + H₂O.", "ωB97M-V": 3.4, "PBE0-D3(BJ)": 3.0, "r²SCAN-D4": 2.6, "LC-ωPBE-D3(BJ)": 3.8}, {"member": "hydroxylamine, as NH₂OH", "note": "[MoO(OH)₃(H₂O)] + NH₂OH ⇌ [MoO(NH₂OH)(OH)₃] + H₂O.", "ωB97M-V": 5.8, "PBE0-D3(BJ)": 7.1, "r²SCAN-D4": 7.4, "LC-ωPBE-D3(BJ)": 6.8}, {"member": "malonate, as C₃H₄O₄", "note": "[MoO(OH)₃(H₂O)] + C₃H₄O₄ ⇌ [MoO(C₃H₂O₄)(OH)(H₂O)₂] + H₂O.", "ωB97M-V": 4.7, "PBE0-D3(BJ)": 4.3, "r²SCAN-D4": 4.4, "LC-ωPBE-D3(BJ)": 5.3}, {"member": "oxalate, as C₂H₂O₄", "note": "[MoO(OH)₃(H₂O)] + C₂H₂O₄ ⇌ [MoO(C₂O₄)(OH)(H₂O)₂] + H₂O.", "ωB97M-V": 8.4, "PBE0-D3(BJ)": 7.6, "r²SCAN-D4": 7.8, "LC-ωPBE-D3(BJ)": 8.7}, {"member": "phosphate, as H₃PO₄", "note": "[MoO(OH)₃(H₂O)] + H₃PO₄ ⇌ [MoO(H₂PO₄)(OH)₂(H₂O)₂].", "ωB97M-V": 5.1, "PBE0-D3(BJ)": 4.8, "r²SCAN-D4": 5.1, "LC-ωPBE-D3(BJ)": 5.5}, {"member": "silicate, as H₄SiO₄", "note": "[MoO(OH)₃(H₂O)] + H₄SiO₄ ⇌ [MoO(H₃SiO₄)(OH)₂(H₂O)₂].", "ωB97M-V": 0.1, "PBE0-D3(BJ)": -0.3, "r²SCAN-D4": 0.2, "LC-ωPBE-D3(BJ)": 0.0}], "agreement": {"margin": 0.5, "all methods": {"on_each_member's_sign": {"agree": 12, "disagree": 0, "too_close_to_tell": 2}, "on_each_pair's_order": {"agree": 65, "disagree": 8, "too_close_to_tell": 18}}, "PBE0-D3(BJ) against ωB97M-V": {"on_each_member's_sign": {"agree": 12, "disagree": 0, "too_close_to_tell": 2}, "on_each_pair's_order": {"agree": 70, "disagree": 3, "too_close_to_tell": 18}, "mean_difference": -0.214, "mean_absolute_difference_as_percent_of_the_mean_size": 13.9, "mean_absolute_difference_in_changes_between_members_as_percent_of_their_mean_size": 28.6}, "r²SCAN-D4 against ωB97M-V": {"on_each_member's_sign": {"agree": 12, "disagree": 0, "too_close_to_tell": 2}, "on_each_pair's_order": {"agree": 72, "disagree": 3, "too_close_to_tell": 16}, "mean_difference": 0.171, "mean_absolute_difference_as_percent_of_the_mean_size": 12.7, "mean_absolute_difference_in_changes_between_members_as_percent_of_their_mean_size": 33.3}, "LC-ωPBE-D3(BJ) against ωB97M-V": {"on_each_member's_sign": {"agree": 12, "disagree": 0, "too_close_to_tell": 2}, "on_each_pair's_order": {"agree": 74, "disagree": 2, "too_close_to_tell": 15}, "mean_difference": 0.286, "mean_absolute_difference_as_percent_of_the_mean_size": 11.5, "mean_absolute_difference_in_changes_between_members_as_percent_of_their_mean_size": 23.9}}}, {"quantity": "the product's shortest bond from the centre to that ligand, in Å", "methods_and_checks": ["B3LYP-D4 in C-PCM water, with no outer waters. Each species' form was chosen by ωB97M-V, allowing for outer waters, and so needn't be its lowest without them, or in another method."], "members": [{"member": "1-hydroxyethane-1,1-diphosphonate, as C₂H₈O₇P₂", "note": "In [MoO(C₂H₆O₇P₂)(OH)(H₂O)₂].", "B3LYP-D4": 1.993}, {"member": "L-tartrate, as C₄H₆O₆", "note": "In [MoO(C₄H₄O₆)(OH)(H₂O)₂].", "B3LYP-D4": 1.976}, {"member": "acetate, as C₂H₄O₂", "note": "In [MoO(C₂H₃O₂)(OH)₂(H₂O)₂].", "B3LYP-D4": 2.064}, {"member": "acetylacetonate, as C₅H₈O₂", "note": "In [MoO(C₅H₇O₂)(OH)₂(H₂O)].", "B3LYP-D4": 2.069}, {"member": "ammonia, as NH₃", "note": "In [MoO(NH₃)(OH)₃(H₂O)].", "B3LYP-D4": 2.235}, {"member": "catecholate, as C₆H₆O₂", "note": "In [MoO(C₆H₄O₂)(OH)(H₂O)].", "B3LYP-D4": 1.966}, {"member": "citrate, as C₆H₈O₇", "note": "In [MoO(C₆H₅O₇)(H₂O)₂].", "B3LYP-D4": 1.903}, {"member": "fluoride, as HF", "note": "In [MoOF(OH)₂(H₂O)₂].", "B3LYP-D4": 1.97}, {"member": "glycinate, as C₂H₅NO₂", "note": "In [MoO(C₂H₄NO₂)(OH)₂(H₂O)].", "B3LYP-D4": 2.085}, {"member": "hydroxylamine, as NH₂OH", "note": "In [MoO(NH₂OH)(OH)₃].", "B3LYP-D4": 2.054}, {"member": "malonate, as C₃H₄O₄", "note": "In [MoO(C₃H₂O₄)(OH)(H₂O)₂].", "B3LYP-D4": 1.993}, {"member": "oxalate, as C₂H₂O₄", "note": "In [MoO(C₂O₄)(OH)(H₂O)₂].", "B3LYP-D4": 2.018}, {"member": "phosphate, as H₃PO₄", "note": "In [MoO(H₂PO₄)(OH)₂(H₂O)₂].", "B3LYP-D4": 2.053}, {"member": "silicate, as H₄SiO₄", "note": "In [MoO(H₃SiO₄)(OH)₂(H₂O)₂].", "B3LYP-D4": 1.998}]}]}